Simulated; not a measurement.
{"formula": "TiSnO3", "space_group": "P2_1/m", "property": "point defect", "of": {"defect": "In on Sn's site"}, "method": {"name": "r²SCAN+rVV10 supercell at one k-point, searched from several starting structures in PBEsol, corrected for its size, and set against HSE06's band edges", "program": "VASP 6.6.1, with our DFT code for the band edges and the permittivity, and pydefect 0.10.1 for the correction"}, "notes": ["Charges from +1 to −1 were calculated, in a supercell of 60 atoms whose images lie 9.6 Å apart. There, at one mean-value k-point, away from Γ, VASP relaxed eight defect structures with PBEsol, and then, with r²SCAN+rVV10, the best at each charge that the defect held. A relaxation stops, often at its first step in the second functional, once it is predicted to gain under 4 meV more in the first or 8 meV in the second, and that gain is counted. One that runs out of steps may have up to 50 meV left. The size correction (after Kumagai and Oba) uses a static permittivity of 11 to 38 by axis.", "The remaining notes are on the crystal's structure and ground state.", "The gap in r²SCAN+rVV10 is typically 20 to 30% too narrow, by our tests."], "caution": "Some of these results are doubtful; see the notes after them.", "values": {"host_band_gap_eV": 3.09, "stable_charges": [1, 0, -1], "transition_levels": [{"charges": "+1/0", "above_valence_band_eV": 1.18, "below_conduction_band_eV": 1.91}, {"charges": "0/-1", "above_valence_band_eV": 1.25, "below_conduction_band_eV": 1.83}], "formation_energy_with_fermi_level_at_valence_band_top_eV": {"+1": -0.2, "0": 0.97, "-1": 2.23}, "formation_energy_with_fermi_level_in_mid_gap_eV": 0.68, "growth_for_these_energies": {"favours_the_defect": "most", "chemical_potentials_from_elements_at_0_K_eV": {"In": -0.39, "Sn": 0.0}, "in_equilibrium_with": ["the phases into which the crystal would decompose, in its place", "elemental Sn", "solid SnO₂ from the Materials Project", "solid TiO₂ from the Materials Project", "solid In₂TiO₅ from the Materials Project"]}, "unpaired_electrons": {"+1": 0, "0": 1, "-1": 0}, "capture_of_a_carrier": {"charge_before": 0, "captures": "electron", "zero_phonon_line_eV": 1.83, "relaxation_energy_eV": 0.86, "mean_phonon_energy_meV": 43, "huang_rhys_factor": 19.9, "classical_barrier_to_nonradiative_capture_eV": 0.27, "emission_peak_if_radiative_eV": 0.97, "emission_width_at_300_K_eV": 0.55}}, "structure": {"cell": {"a": 6.151, "b": 3.658, "c": 6.702, "beta": 111.4}, "sites": [["Ti", "2e", 0.0178, 0.25, 0.1936], ["Sn", "2e", 0.4196, 0.25, 0.7225], ["O", "2e", 0.0532, 0.25, 0.902], ["O", "2e", 0.3091, 0.25, 0.3865], ["O", "2e", 0.8059, 0.25, 0.3269]], "relaxed_in": "r²SCAN+rVV10", "starting_structure": "a calculated one from the Alexandria database"}, "ground_state": {"method": "r²SCAN+rVV10", "program": "our DFT code", "energy_above_hull_meV_per_atom": 68, "magnetic_order": "none"}, "notes_on_the_results": {"notes": ["Aligned by the mean electrostatic potential, HSE06's valence-band top lies 0.28 eV below r²SCAN+rVV10's, and its conduction-band bottom 0.60 eV above r²SCAN+rVV10's, whose gap is 2.20 eV with the supercell's settings. These values leave out spin–orbit coupling, which hardly changes the ground state's gap. Unless it is said below, a deep level stays put while those edges move, so its depth changes by that edge's shift.", "At a charge of −1, it has 5 O at 2.33 to 2.82 Å, where Sn had 5 O at 2.10 to 2.75 Å. At a charge of 0, with one unpaired electron and 51% of the atoms' spin on one In, it has 5 O at 2.15 to 2.55 Å, where Sn had 3 O at 2.10 to 2.25 Å. At a charge of +1, it has 5 O at 2.05 to 2.31 Å, where Sn had 3 O at 2.10 to 2.25 Å, and lies 0.4 Å off the site.", "These energies put the crystal 68 meV per atom above its competing phases of other formulas, so it is taken as level with them, which narrows the chemical potentials' range or fixes them.", "At a charge of 0 the defect can capture an electron from the conduction-band bottom, which frees 1.83 eV. The atoms then move, by 3.8 amu^½ Å in mass-weighted distance, and give 0.86 eV to phonons, so the emission peaks at 0.97 eV. Of that relaxation, 0.25 eV is the correction for the cell's size, mostly for the ions' polarisation beyond it. The motion and its forces are only those within the cell. By the forces that set off that motion, the phonons' mean energy is 43 meV, and so the Huang–Rhys factor is 20. That makes the band 0.45 eV wide at half its height in the cold, and 0.55 eV at 300 K. The two states' parabolas cross 0.27 eV up, which is the classical barrier to capture without light. Any error in HSE06's gap passes into these energies. Stiff modes rule the phonons' mean energy, so the Huang–Rhys factor is a lower bound. The electron is taken from its band's edge, though by this method it first traps itself in this crystal, by 0.47 eV, which would lower the zero-phonon line by as much. In our tests in GaN, this method's emission peaks were 0.15 to 0.9 eV too low.", "O₂ is taken as no richer than at 1000 K and 1 bar, and all else is at 0 K. With the Fermi level less than 0.20 eV above the valence-band top, or less than 0.86 eV below the conduction-band bottom, its energy is below zero, so it would form until it had pushed the Fermi level back. No growth is in equilibrium with so unstable a crystal. Its own atoms' chemical potentials are on average 0.07 eV higher than those that are used, and one element's may be many times that, which would shift the formation energies, but not the levels.", "The charge 0 is stable by only 0.04 eV, which is within this method's error, so it may not be stable at all. Only the nearest neighbours are listed, so longer bonds may be left out. In such a compound of Ti, HSE06's gap may be too wide as well as too narrow, and the levels' depths err with it. The edges' error also passes into the formation energies of charged states, and of those with a shallow or localised carrier.", "The remaining notes are on the crystal's structure and ground state.", "Another structure of this formula, one from the Materials Project in space group R-3, lies 41 meV per atom below the crystal."], "on_the_method": {"known_error": "Twenty donors' levels were 0.15 eV from measured ones on average, but the seven deeper than 0.1 eV were 0.4 off and the worst 1.4; formation energies were 0.5 eV off for Schottky and Frenkel pairs, nearly all in halides, and a like calculation of neutral oxygen vacancies was 0.8 eV off."}}, "run_times": {"this_property": ["Our DFT code, r²SCAN single point, 2 runs (10 atoms): 5 s (80 k-points) and 7 s (270 k-points) on 4 vCPUs (AMD EPYC).", "Our DFT code, r²SCAN single point with band energies, 2 runs (10 atoms, 80 k-points): 5 s (bands at 19 k-points) and 9 s (bands at 138 k-points) on 4 vCPUs (AMD EPYC).", "Our DFT code, HSE06 single point with band energies (10 atoms, 80 k-points, bands at 5 k-points): 61 s on 16 vCPUs (AMD EPYC).", "Our DFT code, r²SCAN single point with band energies (10 atoms, 128 k-points, bands at 4 k-points): 8 s on 4 vCPUs (AMD EPYC).", "Our DFT code, r²SCAN DFPT Γ-point phonons, permittivity and Born charges with their ground state (10 atoms, 96 k-points, further k-points of its own for the field's response): 33 s on 16 vCPUs (Intel Xeon).", "pydefect, finite-size charge corrections, 9 runs: 2 to 3 s each on 4 vCPUs (AMD EPYC), summing to 22 s.", "Its runs, timed or not, include those on the perfect crystal, and any on an element, but not those behind its hull of competing phases."]}}